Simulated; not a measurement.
{"formula": "Mg4MnS5", "space_group": "C2/m", "property": "magnetic ground state among collinear orders", "method": {"name": "r²SCAN", "program": "dft", "known_error": "On insulators without a U in our tests, it told rightly whether a magnet has a net moment or is an antiferromagnet in 124 of 135, missed measured ordered moments by 0.4 μB on average, and gave an order to 9 of 22 that really have none. Its competing phases and elements may have used one too. Put on one zero, their energies agreed within 0.13 meV per atom in nine of ten, but about one magnetic run in fifty ended in another state."}, "notes": ["The moments are spins alone, and a site's is that within a sphere whose radius is about 0.4 of its atom's shortest bond.", "A label such as S3 counts that element's sites, in the structure's order."], "caution": "Some of these results are doubtful; see the notes after them.", "values": {"magnetic_order": "antiferromagnetic", "kind_of_order_is_decided_in_this_method": true, "net_moment_μB_per_formula_unit": 0.0, "site_moments_μB": {"Mn": [4.39, -4.39], "S3": [0.05, -0.05, 0.0]}, "list_of_orders": [{"order": "the ground state's order (spins opposed in half of the Mn–Mn pairs at 3.68 Å, 1/4 at 6.37 Å and 3/4 at 8.23 Å)", "energy_meV_per_magnetic_atom": -7.9}, {"order": "spins opposed in all of the Mn–Mn pairs at 3.68 Å, half at 6.37 Å and half at 8.23 Å", "energy_meV_per_magnetic_atom": -7.9}, {"order": "spins opposed in half of the Mn–Mn pairs at 3.68 Å, 3/4 at 6.37 Å and 1/4 at 8.23 Å", "energy_meV_per_magnetic_atom": -7.4}, {"order": "spins opposed in none of the Mn–Mn pairs at 3.68 Å, all at 6.37 Å and all at 8.23 Å", "energy_meV_per_magnetic_atom": -4.3}, {"order": "parallel spins", "energy_meV_per_magnetic_atom": 0}]}, "structure": {"cell": {"a": 12.201, "b": 3.679, "c": 9.012, "beta": 119.5}, "sites": [["Mg", "4i", 0.2004, 0, 0.7999], ["Mg", "4i", 0.4005, 0, 0.6008], ["Mn", "2a", 0, 0, 0], ["S", "2c", 0, 0, 0.5], ["S", "4i", 0.1999, 0, 0.3], ["S", "4i", 0.4, 0, 0.0999]], "relaxed_in": "r²SCAN", "starting_structure": "a calculated one from the Alexandria database"}, "ground_state": {"method": "r²SCAN", "program": "dft", "energy_above_hull_meV_per_atom": 15}, "notes_on_the_results": {"notes": ["By their coarse meshes of k-points, the list's energies can be several meV off.", "Spins are opposed in half of the Mn–Mn pairs at 3.68 Å.", "This is the lowest state found from seven collinear starts. The list's distances and energies, per Mn, are from rougher runs with fewer k-points, on the structure relaxed from parallel spins. With the full k-points, and relaxed only where that promised a gain, this state lies 7.9 meV per Mn below parallel spins. Relaxing this order promised next to no gain, so its structure is the one to which the parallel start relaxed. The list leaves out further states, from −3.4 up.", "By our own fit to the orders' energies, the Mn–Mn pairs at 3.68 Å favour opposed spins, yet this order has half of them parallel. So a non-collinear order, which this search leaves out, may be lower.", "Without a U, the gap in r²SCAN of a compound with moments on an open d shell can be several times too narrow."]}}